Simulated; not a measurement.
{"formula": "Rb3DyTm2O6", "space_group": "C2/m", "property": "relaxed structure and formation energy", "method": {"name": "r²SCAN", "program": "our DFT code", "known_error": "On compounds of trivalent lanthanides with 4f in the core in our tests, it missed measured volumes by 1.5% and five formation enthalpies by 0.1 eV per atom on average. Its competing phases and elements may have used any of our builds. Put on one zero, their energies agreed within 0.13 meV per atom in nine of ten, but about one magnetic run in fifty ended in another state."}, "notes": ["A learned potential took the relaxation's first steps, and DFT finished it. No distortion of lower symmetry was looked for, except any that an order of spins or orbitals brings, so the crystal may be unstable against one.", "The hull is built from a list of measured and predicted phases of these elements, in the same method. Most of those were relaxed by a learned potential and then loosely by DFT, which in a few left the potential's cell as it was.", "A label such as Rb1 counts that element's sites, in the structure's order.", "The formation energy is relative to bcc Rb, hcp Dy (taken without spin, though weak 5d moments would lower that metal by about 20 meV per atom in r²SCAN with 4f frozen), hcp Tm (taken without spin, though weak 5d moments would lower that metal by about 25 meV per atom in r²SCAN with 4f frozen) and O₂ molecules.", "Our list of phases has no other structure of this formula, so none was compared.", "Dy and Tm are calculated as trivalent, with their 4f electrons held in the core, so those moments and levels are left out. Their PAW files are pslibrary's, regenerated with an added f projector that was set by agreement with VASP.", "Holding 4f in the core leaves false steps in formation energy from one lanthanide to the next. In our tests against measurement, and relative to La₂O₃, the sesquioxides in plain r²SCAN are bound too weakly by 0.4 eV for each Pr, 0.25 for Nd and 0.1 for Sm, and too strongly by up to 0.1 for Tb to Er and 0.2 for Tm. Gd's and Lu's, with 4f in the valence, are 0.15 and 0.2 too weak on that scale. The steps are smaller in alloys. The energy above the hull mostly cancels these steps. A frozen 4f shell overstates the lanthanides' contraction. In our r²SCAN tests against measured cells, insulators' volumes were typically 2% too large with Pr or Nd and 1 to 2% too small with Dy to Tm, against 0.5% too large with Y, La or Lu. Tm's empty 4f level may really lie below the conduction band, and narrow the gap.", "The gap in r²SCAN is usually too narrow, unless a real 4f level lies inside it."], "values": {"formation_energy_eV_per_atom": -3.015, "energy_above_hull_meV_per_atom": 1, "band_gap_eV": 4.13, "gap_is_direct": false, "least_direct_gap_eV": 4.23, "density_g_per_cm3": 7.12, "volume_Å3_per_atom": 16.58, "magnetic_order_without_4f_moments": "none", "dimensions_of_bonding": 3, "is_polar": false, "nearest_neighbours_Å": {"Tm–O": 2.27, "Dy–O": 2.3, "Rb–O": 2.88}, "neighbours": {"Rb1": "6 O (2 at 2.88 and 4 at 2.91 Å)", "Rb2": "6 O (2 at 2.88 and 4 at 2.91 Å)", "Dy": "6 O (2 at 2.30 and 4 at 2.31 Å) [DyO₆ octahedron, angles 82 to 98°]", "Tm": "6 O at 2.27 Å [TmO₆ octahedron, angles 82 to 97°]", "O1": "2 Tm at 2.27 Å, 1 Dy at 2.30 Å and 3 Rb (1 at 2.88 and 2 at 2.91 Å)", "O2": "2 Tm at 2.27 Å, 1 Dy at 2.31 Å and 3 Rb (1 at 2.88 and 2 at 2.91 Å)"}, "shortest_distances_of_other_pairs_Å": {"Rb–Rb": 3.43, "Tm–Tm": 3.43, "Dy–Tm": 3.43, "Rb–Tm": 3.8, "Rb–Dy": 3.8}, "lowest_mixture_of_other_formulas": [{"formula": "RbTmO2", "space_group": "R-3m", "share_of_atoms": 0.667, "formation_energy_eV_per_atom": -3.037, "structure_is_from": "the Materials Project"}, {"formula": "RbDyO2", "space_group": "R-3m", "share_of_atoms": 0.333, "formation_energy_eV_per_atom": -2.976, "structure_is_from": "the Materials Project"}], "energy_above_that_mixture_meV_per_atom": 1}, "structure": {"cell": {"a": 5.948, "b": 10.303, "c": 6.788, "beta": 106.98}, "sites": [["Rb", "2a", 0, 0, 0], ["Rb", "4g", 0, 0.3331, 0], ["Dy", "2d", 0, 0.5, 0.5], ["Tm", "4h", 0, 0.1667, 0.5], ["O", "4i", 0.2202, 0, 0.6739], ["O", "8j", 0.2269, 0.3311, 0.674]], "relaxed_in": "r²SCAN", "before_relaxation": {"source": "a calculated one from the Alexandria database", "space_group": "C2/m", "cell": {"a": 6.013, "b": 10.414, "c": 6.847, "beta": 107.02}, "sites": [["Rb", "2a", 0, 0, 0], ["Rb", "4g", 0, 0.3331, 0], ["Dy", "2d", 0, 0.5, 0.5], ["Tm", "4h", 0, 0.1667, 0.5], ["O", "4i", 0.2204, 0, 0.6736], ["O", "8j", 0.2266, 0.3313, 0.6737]]}}, "notes_on_the_results": {"notes": ["Through its 6 O, Dy shares edges with 6 Tm. Through its 6 O, Tm shares edges with 3 Dy and 3 Tm. That count leaves out Rb.", "No moments survive from a start with parallel spins.", "The band gap is indirect, from Γ to the zone-boundary point k = (0, 1, 0). The least direct gap lies at a point near k = (0.5, 0.41, −0.5). Here k is in the reciprocal axes of the conventional cell."]}, "run_times": {"relaxation_and_ground_state": ["The learned potential PET-OMat, first guess at the structure, which DFT may not use (12 atoms): 11 s on 4 vCPUs (AMD EPYC).", "Our DFT code, r²SCAN single point, 2 runs (12 atoms): 14 s (48 k-points, spin-polarised) and 27 s (192 k-points) on 4 vCPUs (Intel Xeon).", "Our DFT code, r²SCAN relaxation (12 atoms, 48 k-points, 4 steps): 15 s on 4 vCPUs (Intel Xeon).", "Our DFT code, r²SCAN single point with band energies, 2 runs (12 atoms, 48 k-points): 7 s (bands at 106 k-points) and 12 s (bands at 118 k-points) on 16 vCPUs (Intel Xeon).", "Our DFT code, r²SCAN single point with band energies (12 atoms, 48 k-points, bands at 51 k-points): 40 s on 4 vCPUs (Intel Xeon).", "Together these used 12 vCPU-minutes."]}}